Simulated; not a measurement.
{"formula": "Cd2GeSiAs4", "space_group": "I-4", "property": "phonon spectrum", "method": {"name": "harmonic phonons by finite displacements in r²SCAN+rVV10", "program": "The DFT code for the forces and phonopy 4.13 for the interpolation, with our own scripts for the force constants and sums", "known_error": "In our tests of r²SCAN on insulators without moments, the highest optical frequency at Γ, without any longitudinal shift, was typically 1.3% from the measured one (91 crystals) and the entropy at 298 K 1.2% (62), with nine in ten within about 6 and 4%, but one soft polar mode was 30% too low."}, "notes": ["The force constants are from frozen waves at 4 distinct wavevectors, on a superlattice that is at least 11 Å across.", "The LO–TO splitting is from Born charges and ε∞ found by perturbation theory with r²SCAN.", "The optical frequencies at Γ are without the shift of the longitudinal modes.", "The sums over the modes are given whether or not the crystal survives to each temperature, and leave out anharmonicity and thermal expansion.", "An instability between the calculated wavevectors could be missed, as could a weak one to a uniform strain.", "The Debye temperature is that of a Debye spectrum with the same mean frequency, and can lie far from the usual one, which rests on the sound waves.", "The dispersion's lines are in the reciprocal axes of the conventional cell, and run from Γ up to the wave that doubles the primitive cell. A point with * is interpolated, which is least sure for the lowest branches, and can make a real mode imaginary. At ζ = 0 the longitudinal modes have their shift for that direction.", "Wavevectors q are in the reciprocal axes of the conventional cell."], "caution": "The crystal's structure or ground state is in some doubt; see the notes after the results.", "values": {"has_imaginary_modes": false, "highest_frequency_cm-1": 397, "optical_frequencies_at_gamma_cm-1": [46, 46, 72, 78, 103, 103, 169, 169, 185, 193, 197, 197, 199, 208, 216, 260, 260, 261, 375, 381, 381], "highest_longitudinal_frequency_at_gamma_cm-1": 389, "frequencies_at_zone_boundary_cm-1": {"q = (0, 0, 1)": [40, 40, 56, 56, 56, 60, 83, 83, 122, 139, 179, 179, 195, 195, 199, 199, 212, 217, 266, 266, 268, 382, 393, 393], "q = (1/2, 1/2, 0)": [43, 43, 48, 49, 57, 63, 93, 93, 137, 148, 179, 183, 189, 190, 197, 199, 214, 220, 263, 264, 265, 379, 383, 397], "q = (1/2, 0, 1/2)": [47, 48, 55, 65, 70, 82, 94, 98, 123, 136, 162, 164, 180, 191, 204, 209, 212, 222, 256, 267, 267, 367, 388, 390]}, "dispersion_cm-1": {"(ζ, 0, 0)": {"ζ = 0": [0, 0, 0, 46, 47, 72, 78, 103, 104, 169, 174, 185, 193, 197, 199, 200, 208, 216, 260, 261, 265, 375, 381, 389], "ζ = 1/4*": [32, 35, 51, 52, 58, 74, 79, 102, 103, 158, 166, 181, 186, 198, 202, 204, 210, 216, 258, 263, 266, 371, 384, 389], "ζ = 1/2*": [45, 52, 54, 59, 78, 85, 86, 98, 116, 144, 159, 169, 175, 191, 204, 209, 213, 223, 257, 267, 267, 368, 388, 390], "ζ = 3/4*": [45, 50, 57, 58, 66, 68, 85, 91, 127, 144, 164, 172, 182, 190, 202, 205, 215, 222, 262, 267, 268, 375, 391, 392], "ζ = 1": [40, 40, 56, 56, 56, 60, 83, 83, 122, 139, 179, 179, 195, 195, 199, 199, 212, 217, 266, 266, 268, 382, 393, 393]}, "(ζ, ζ, 0)": {"ζ = 0": [0, 0, 0, 46, 47, 72, 78, 103, 104, 169, 174, 185, 193, 197, 199, 200, 208, 216, 260, 261, 265, 375, 381, 389], "ζ = 1/8*": [23, 25, 41, 48, 51, 73, 78, 101, 105, 162, 169, 185, 192, 195, 198, 204, 211, 216, 260, 261, 266, 373, 383, 388], "ζ = 1/4*": [41, 43, 47, 52, 72, 75, 84, 93, 105, 153, 168, 182, 190, 191, 202, 206, 212, 217, 259, 262, 266, 372, 386, 389], "ζ = 3/8*": [43, 46, 51, 52, 63, 68, 86, 98, 120, 153, 174, 179, 186, 192, 200, 206, 210, 220, 261, 264, 265, 376, 384, 394], "ζ = 1/2": [43, 43, 48, 49, 57, 63, 93, 93, 137, 148, 179, 183, 189, 190, 197, 199, 214, 220, 263, 264, 265, 379, 383, 397]}, "(0, 0, ζ)": {"ζ = 0": [0, 0, 0, 46, 46, 72, 78, 103, 103, 169, 169, 185, 193, 197, 197, 206, 209, 216, 260, 260, 264, 381, 381, 381], "ζ = 1/4*": [14, 14, 30, 47, 47, 71, 78, 100, 100, 171, 171, 186, 193, 197, 197, 199, 208, 220, 261, 261, 265, 381, 383, 383], "ζ = 1/2*": [28, 28, 49, 49, 53, 66, 82, 93, 93, 175, 175, 178, 190, 196, 196, 199, 207, 223, 263, 263, 266, 381, 387, 387], "ζ = 3/4*": [38, 38, 53, 53, 57, 61, 87, 87, 102, 157, 178, 178, 194, 195, 195, 202, 208, 221, 266, 266, 268, 381, 391, 391], "ζ = 1": [40, 40, 56, 56, 56, 60, 83, 83, 122, 139, 179, 179, 195, 195, 199, 199, 212, 217, 266, 266, 268, 382, 393, 393]}}, "density_of_states": {"bin_width_cm-1": 20, "percent_of_modes": [0, 2, 15, 8, 8, 2, 2, 4, 9, 11, 11, 4, 2, 10, 0, 0, 0, 0, 4, 8]}, "mean_frequency_cm-1": 178, "mean_frequency_by_element_cm-1": {"Cd": 101, "Ge": 188, "Si": 334, "As": 176}, "debye_temperature_of_the_mean_frequency_K": 342, "widest_gap_cm-1": 98, "branch_groups": [{"branches": 18, "range_cm-1": [0, 225], "kinetic_energy_percent": {"As": 56, "Cd": 33}}, {"branches": 3, "range_cm-1": [256, 269], "kinetic_energy_percent": {"Ge": 51, "As": 48}}, {"branches": 3, "range_cm-1": [367, 397], "kinetic_energy_percent": {"Si": 81, "As": 19}}], "zero_point_energy_meV_per_atom": 33.2, "vibrational_free_energy_meV_per_atom": {"50 K": 32, "100 K": 27, "200 K": 7, "298 K": -25, "600 K": -163, "1000 K": -405}, "vibrational_entropy_J_per_K_mol_atoms": {"50 K": 5.3, "100 K": 13.2, "200 K": 26.0, "298 K": 34.9, "600 K": 51.6, "1000 K": 64.2}, "isochoric_heat_capacity_J_per_K_mol_atoms": {"50 K": 8.1, "100 K": 15.2, "200 K": 21.2, "298 K": 23.1, "600 K": 24.4, "1000 K": 24.8}, "isochoric_specific_heat_at_298_K_J_per_g_K": 0.295, "mean_on_site_force_constant_N_per_m": {"Cd": 93, "Ge": 182, "Si": 203, "As": 165}, "rms_displacement_along_one_axis_at_298_K_Å": {"Cd": 0.127, "Ge": 0.095, "Si": 0.093, "As": 0.1}, "rms_displacement_along_one_axis_at_0_K_Å": {"Cd": 0.046, "Ge": 0.042, "Si": 0.049, "As": 0.042}, "rms_displacement_by_axis_at_298_K_Å": {"Cd": {"c": 0.132, "perpendicular to c": 0.124}, "Ge": {"c": 0.093, "perpendicular to c": 0.096}, "Si": {"c": 0.091, "perpendicular to c": 0.094}, "As": {"c": 0.105, "perpendicular to c": 0.097}}}, "structure": {"cell": {"a": 5.927, "c": 11.061}, "sites": [["Cd", "2a", 0, 0, 0], ["Cd", "2c", 0, 0.5, 0.25], ["Ge", "2b", 0, 0, 0.5], ["Si", "2d", 0, 0.5, 0.75], ["As", "8g", 0.2158, 0.2557, 0.6278]], "relaxed_in": "r²SCAN+rVV10", "starting_structure": "a calculated one from the Open Quantum Materials Database"}, "ground_state": {"method": "r²SCAN+rVV10", "program": "dft", "energy_above_hull_meV_per_atom": 0, "magnetic_order": "none"}, "notes_on_the_results": {"notes": ["The zone's boundary is listed only where a wave doubles the cell. The softest mode there has 67% of its kinetic energy on Cd and 33% on As, and moves the atoms mostly perpendicular to c. Cd moves furthest.", "The remaining notes are on the crystal's structure and ground state.", "At its size, the gap in r²SCAN+rVV10 is typically 20 to 40% too narrow, by our tests, and can be under half the real one."]}, "run_times": {"this_property": ["r²SCAN+rVV10 single point (8 atoms, 256 k-points): 20 s on 4 vCPUs (AMD EPYC).", "r²SCAN+rVV10 single point, 58 runs: from 15 s (8 atoms, 256 k-points) to 47 s (16 atoms, 128 k-points) on 16 vCPUs (AMD EPYC), summing to 27 min.", "r²SCAN DFPT permittivity and Born charges with their ground state (8 atoms, 200 k-points, further k-points of its own for the field's response): 1.8 min on 16 vCPUs (AMD EPYC).", "phonopy, phonon spectrum and thermal properties from given force constants (8 atoms): 3 s on 4 vCPUs (AMD EPYC).", "phonopy, phonon density of states from given force constants (8 atoms): 3 s on 4 vCPUs (AMD EPYC).", "phonopy, phonon dispersion from given force constants (8 atoms): 2 s on 4 vCPUs (AMD EPYC).", "Together these used 7.7 vCPU-hours."]}}